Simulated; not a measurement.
{"material": "amorphous Si₅₅K₂₃Mg₂₂ oxide", "family": "silicate glasses and oxynitrides", "design": {"base": "Si", "second": "K", "second_percent": 23, "third": "Mg", "third_percent": 22, "fourth": null, "fourth_percent": 0, "nitrogen": 0}, "nominal_atomic_percent": {"K": 9.45, "Mg": 9.03, "O": 58.93, "Si": 22.59}, "method": "One cell of this glass, which learned potentials quenched from the melt and DFT then relaxed. One cell's values scatter about the glass's. Springs kept the hot anions from pairing. So fast a quench leaves more disorder than a real glass has, and the composition may really crystallise or unmix. VASP then calculated the cells in r²SCAN+rVV10 at one k-point, without spin. A learned potential proposes how the ions follow a strain or a field, and directions in which it slides are pinned. That can leave one cell's modulus a fifth too high. The moduli are Voigt's averages, an upper bound. Neighbours are counted within 1.32 times the cation's usual distance to its three nearest anions, and their means are over the cations. The mean bond length averages each kind of bond's median. The formation energy is from the elements' crystals and molecules, with no correction. The electrons' responses are plain r²SCAN's. The spectrum is of independent electrons on a finer mesh, with the empty bands raised by HSE06's shift. Tauc's line is fitted where α is 30,000 to 200,000 per cm, and no gap is given where it ends well below the cells' lowest transitions. The index is at 633 nm, from ε∞ in a finite field, with that spectrum's dispersion.", "check_against_measurements": {"summary": "Against measurements on dense films and bulk glasses of oxides and oxynitrides, this method's mean error, and its root-mean-square error in a change, were: density 1% low and 5% (45 cases); Young's modulus 18% low and 21% (29 cases); index 1% high and 3% (34 cases); dielectric constant κ 3% low and 37% (76 cases); Tauc gap 13% low and 23% (31 cases, and 1 with no value). Over amorphous materials of all sorts, they were 1% high and 2% for 50 bond lengths, and 1% high and 13% for 53 coordination numbers. No formation energy or thermal conductivity was compared.", "properties": {"density": {"bar": "met", "least_change_taken_as_resolved": "12%"}, "Young's modulus": {"bar": "missed, with an error in a change of 21% (23% among films), against a bar of 11% and 64% for predicting no change", "least_change_taken_as_resolved": "26%"}, "refractive index": {"bar": "missed, with an error in a change of 4.1% among films, against a bar of 3.5% and 19% for predicting no change", "least_change_taken_as_resolved": "7%"}, "dielectric constant κ": {"bar": "missed, with an error in a change of 37% (45% among films), against a bar of 15% and 90% for predicting no change", "least_change_taken_as_resolved": "45%"}, "Tauc gap": {"bar": "missed, with an error in a change of 23%, against a bar of 9% and 39% for predicting no change", "least_change_taken_as_resolved": "26%"}, "mean bond length": {"bar": "missed, with an error in a change of 2.7% among films, against a bar of 2% and 22% for predicting no change", "least_change_taken_as_resolved": "4%"}, "mean coordination number": {"bar": "missed, with an error in a change of 13% (15% among films), against a bar of 10% and 69% for predicting no change", "least_change_taken_as_resolved": "17%"}}}, "atoms_in_the_cell": {"K": 10, "Mg": 9, "O": 60, "Si": 23}, "density_g_per_cm3": 2.416, "youngs_modulus_gpa": 53.188, "mean_coordination": 4.69, "mean_bond_length_angstrom": 2.096, "formation_energy_ev_per_atom": -2.87, "static_dielectric_constant": 6.442, "refractive_index": 1.511, "tauc_gap_ev": 5.546, "bulk_modulus_gpa": 32.118, "shear_modulus_gpa": 21.727, "electronic_dielectric_constant": 2.253, "hse06_gap_between_levels_at_gamma_ev": 5.046, "failures": [], "structure_from_the_learned_potential": {"cubic_cell_side_angstrom": 11.547, "positions_angstrom": {"K": [[3.834, 2.724, 2.289], [4.065, 0.294, 10.282], [3.15, 7.277, 10.912], [1.161, 5.573, 2.821], [0.793, 4.576, 6.128], [7.769, 2.106, 1.064], [9.447, 6.384, 7.905], [5.305, 10.195, 4.354], [10.357, 2.391, 9.757], [8.313, 3.669, 5.459]], "Mg": [[1.202, 11.0, 11.241], [8.188, 9.313, 6.801], [4.818, 3.509, 10.267], [6.167, 6.606, 8.154], [7.068, 1.857, 8.151], [8.579, 9.516, 3.863], [11.119, 2.829, 1.821], [1.694, 10.394, 3.247], [4.359, 6.687, 2.923]], "O": [[2.749, 9.878, 0.022], [1.403, 1.694, 5.557], [9.797, 7.782, 3.445], [6.446, 8.749, 7.538], [9.056, 10.704, 10.001], [6.18, 2.861, 6.629], [3.873, 1.549, 6.496], [10.112, 1.125, 1.886], [9.991, 5.364, 2.586], [4.141, 9.934, 8.047], [11.384, 7.812, 1.278], [1.505, 3.931, 10.29], [5.193, 9.999, 0.792], [9.826, 3.681, 0.638], [3.422, 10.68, 2.575], [11.232, 4.767, 8.569], [7.672, 1.431, 9.941], [8.846, 10.725, 5.513], [7.872, 6.066, 4.046], [0.78, 8.744, 3.547], [1.38, 3.136, 1.243], [7.323, 11.214, 0.279], [0.609, 10.832, 1.475], [7.1, 6.086, 6.56], [11.007, 11.263, 6.959], [4.235, 6.452, 7.066], [10.118, 10.012, 2.624], [7.339, 8.627, 0.129], [3.592, 3.923, 7.242], [3.492, 8.525, 5.845], [3.483, 2.578, 11.276], [8.665, 1.098, 7.356], [5.358, 8.344, 9.865], [7.691, 5.174, 1.444], [1.76, 0.492, 7.893], [6.018, 3.796, 0.117], [9.646, 6.261, 0.082], [10.231, 1.547, 5.35], [4.753, 5.256, 9.216], [5.085, 2.249, 8.782], [1.552, 9.496, 7.537], [2.816, 10.925, 5.807], [5.446, 7.138, 4.726], [9.638, 9.049, 8.035], [6.411, 10.75, 9.3], [7.182, 9.848, 2.582], [7.423, 6.807, 9.618], [3.671, 8.113, 1.882], [5.774, 6.519, 0.19], [7.709, 8.367, 5.193], [0.554, 6.406, 10.617], [0.272, 0.246, 3.735], [10.259, 5.75, 5.213], [10.447, 8.478, 10.5], [5.109, 5.097, 2.25], [0.027, 10.489, 9.407], [3.109, 6.213, 4.509], [2.155, 5.78, 8.585], [1.185, 1.317, 10.799], [0.103, 3.016, 3.72]], "Si": [[6.778, 9.869, 1.053], [1.881, 2.681, 11.322], [3.626, 5.305, 8.096], [9.26, 5.077, 1.129], [10.943, 11.421, 2.31], [7.058, 6.9, 5.198], [4.733, 2.712, 7.272], [9.515, 6.209, 3.915], [6.118, 5.107, 0.999], [2.444, 0.855, 6.443], [10.087, 9.617, 9.432], [0.868, 5.173, 9.508], [3.997, 7.001, 5.544], [0.092, 1.683, 4.547], [3.026, 9.664, 6.866], [6.587, 7.519, 10.751], [7.631, 11.43, 10.247], [9.606, 0.363, 6.315], [0.647, 10.817, 7.927], [5.615, 9.452, 8.686], [10.896, 7.22, 11.382], [3.681, 9.643, 1.342], [11.027, 8.578, 2.686]]}}, "structure_relaxed_by_dft": {"cubic_cell_side_angstrom": 11.505, "positions_angstrom": {"K": [[3.603, 2.842, 2.474], [4.168, 0.265, 10.469], [3.177, 7.201, 10.816], [1.247, 5.767, 2.636], [0.845, 4.656, 6.023], [7.706, 2.088, 1.103], [9.499, 6.456, 7.829], [5.323, 10.163, 4.408], [10.311, 2.346, 9.74], [8.338, 3.701, 5.561]], "Mg": [[1.196, 10.985, 11.234], [8.133, 9.335, 6.731], [4.764, 3.49, 10.254], [6.152, 6.567, 8.108], [7.021, 1.787, 8.154], [8.565, 9.479, 3.817], [11.059, 2.903, 1.837], [1.697, 10.344, 3.382], [4.366, 6.609, 2.904]], "O": [[2.691, 9.791, 0.041], [1.387, 1.731, 5.603], [9.736, 7.736, 3.329], [6.392, 8.739, 7.426], [8.991, 10.62, 10.121], [6.169, 2.805, 6.628], [3.872, 1.496, 6.481], [10.086, 1.173, 1.945], [9.988, 5.291, 2.553], [4.094, 9.901, 7.991], [11.384, 7.832, 1.219], [1.689, 3.916, 10.132], [5.117, 9.704, 0.831], [9.744, 3.641, 0.588], [3.411, 10.483, 2.634], [11.18, 4.712, 8.552], [7.659, 1.428, 9.941], [8.829, 10.711, 5.424], [7.846, 6.017, 4.0], [0.745, 8.695, 3.562], [1.303, 3.317, 1.16], [7.084, 11.183, 0.268], [0.665, 10.868, 1.537], [7.096, 6.052, 6.526], [10.991, 11.228, 6.88], [4.261, 6.424, 7.029], [10.09, 9.999, 2.589], [7.361, 8.602, 0.108], [3.587, 3.895, 7.196], [3.443, 8.474, 5.8], [3.505, 2.568, 11.386], [8.611, 1.008, 7.366], [5.366, 8.328, 9.788], [7.672, 5.208, 1.438], [1.763, 0.463, 7.904], [6.096, 3.812, 0.008], [9.641, 6.243, 0.069], [10.174, 1.614, 5.374], [4.706, 5.237, 9.197], [5.028, 2.211, 8.784], [1.498, 9.429, 7.512], [2.732, 10.872, 5.764], [5.441, 7.12, 4.687], [9.545, 9.124, 7.996], [6.396, 10.735, 9.199], [7.146, 9.814, 2.574], [7.426, 6.791, 9.547], [3.468, 7.912, 1.858], [5.761, 6.522, 0.169], [7.724, 8.325, 5.148], [0.603, 6.331, 10.586], [0.25, 0.246, 3.812], [10.226, 5.776, 5.181], [10.462, 8.392, 10.357], [5.09, 5.031, 2.18], [11.484, 10.508, 9.384], [3.123, 6.125, 4.492], [2.127, 5.798, 8.462], [1.199, 1.347, 10.799], [0.162, 3.019, 3.711]], "Si": [[6.705, 9.781, 1.055], [1.902, 2.723, 11.285], [3.61, 5.284, 8.043], [9.228, 5.051, 1.092], [10.925, 11.42, 2.351], [7.055, 6.865, 5.159], [4.712, 2.67, 7.264], [9.488, 6.176, 3.857], [6.118, 5.091, 0.942], [2.422, 0.847, 6.45], [10.021, 9.61, 9.415], [0.901, 5.134, 9.431], [3.994, 6.962, 5.508], [0.089, 1.711, 4.579], [2.968, 9.608, 6.826], [6.59, 7.508, 10.682], [7.565, 11.383, 10.232], [9.574, 0.365, 6.278], [0.621, 10.774, 7.902], [5.582, 9.434, 8.598], [10.902, 7.183, 11.304], [3.579, 9.463, 1.373], [10.985, 8.562, 2.64]]}}, "run_times": ["melt and quench on the learned potential PET-MAD-S 1.6, 6 runs (96 to 102 atoms): 3,449 to 4,314 s each on 4 vCPUs (Intel Xeon).", "r²SCAN+rVV10 relaxation in VASP, 6 runs (96 to 102 atoms): 253 to 933 s each on 16 vCPUs (AMD EPYC, Intel Xeon).", "r²SCAN response to a field in VASP, 4 runs (96 to 102 atoms): 903 to 1,432 s each on 16 vCPUs (Intel Xeon).", "r²SCAN+rVV10 force constants in VASP, 4 runs (96 to 102 atoms): 438 to 726 s each on 16 vCPUs (AMD EPYC, Intel Xeon).", "r²SCAN+rVV10 elastic constants in VASP, 6 runs (96 to 102 atoms): 648 to 977 s each on 16 vCPUs (AMD EPYC, Intel Xeon).", "HSE06 levels in VASP, 4 runs (96 to 102 atoms): 125 to 194 s each on 16 vCPUs (AMD EPYC, Intel Xeon).", "r²SCAN optical spectrum in VASP, 4 runs (96 to 102 atoms): 415 to 999 s each on 16 vCPUs (AMD EPYC, Intel Xeon).", "r²SCAN response to a field in VASP (again, by damped steps, as the Born charges had missed their sum rule), 3 runs (96 to 102 atoms): 854 to 1,192 s each on 16 vCPUs (AMD EPYC, Intel Xeon)."]}